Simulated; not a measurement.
{"formula": "MoZnSn4", "space_group": "I4/mcm", "property": "Mössbauer parameters", "of": {"nucleus": "119Sn"}, "method": {"name": "r²SCAN", "program": "dft", "known_error": "In our tests its isomer shifts missed 27 measured ones by 0.12 mm/s on average, and its splittings were typically a quarter off, and too large for tin(II)."}, "notes": ["The parameters are for atoms at rest. Velocities are for the γ ray of 23.87 keV. The splitting has the sign of eQVzz, for the excited level's tabulated quadrupole moment Q of −132 mb (Stone, IAEA, INDC(NDS)-0833, 2021).", "The hyperfine field rests on the calculated magnetic order, leaves out its orbital and dipolar parts, and isn't given as a value. At Sb in Pd₂MnSb it was 15% too large (Phys. Rev. C 13, OSTI 7362589).", "The isomer shift is against CaSnO₃ or SnO₂, from the density at the nucleus by a straight line that is fitted to the measured shifts of 27 sites. How well it ranks similar crystals hasn't been tested.", "Spin–orbit coupling is left out, which can move the gradients at and beside Sn. In our tests it moved some heavy elements' by next to nothing, and Bi's in Bi₂Se₃ by over half.", "The gradients are those of the magnetic state, whose order, uneven filling of the orbitals or slight distortion can give a site a gradient or an asymmetry that the structure's symmetry forbids.", "The remaining notes are on the crystal's structure and ground state.", "r²SCAN puts grey tin, the reference for Sn, about 0.1 eV per atom too far below white tin, the metal (against the real difference in Mehl et al., arXiv:2010.07168). So a metal's formation energy can be about 0.1 eV too high for each Sn atom, as our fit to measured intermetallics also finds, with a wide scatter. That changes its energy above the hull only where elemental Sn is a competing phase."], "caution": "The crystal's structure or ground state is in some doubt; see the notes after the results.", "structure": {"cell": {"a": 7.035, "c": 10.738}, "sites": [["Mo", "4a", 0, 0, 0.25], ["Zn", "4c", 0, 0, 0], ["Sn", "16l", 0.1552, 0.6552, 0.1423]], "relaxed_in": "r²SCAN", "starting_structure": "a calculated one from the Alexandria database"}, "values": {"sites": {"Sn": {"isomer_shift_mm_per_s": 2.13, "quadrupole_splitting_mm_per_s": 1.65, "Vzz_1e21_V_per_m2": -18.1, "asymmetry": 0.8, "Vzz_axis": "at right angles to c", "contact_hyperfine_field_T": null}}}, "ground_state": {"method": "r²SCAN", "program": "dft", "energy_above_hull_meV_per_atom": 101, "magnetic_order": "ferromagnetic", "kind_of_order_is_decided_in_this_method": false}, "notes_on_the_results": {"notes": ["At Sn the calculation gives a contact hyperfine field of −4.9 T, counted as positive along the crystal's net spin moment.", "By Löwdin's projections, Sn's valence shell holds 1.47 s and 2.66 p electrons, of which the p orbital along the axis of Vzz holds 1.05 electrons, and the two across it 0.80 each on average. These counts move charge from anions to cations, so they compare only between sites with like neighbours, and to about 0.03 electron. In our tests such counts followed large changes of a gradient, but not always those of about 10%. In a few test crystals an s electron was worth about +3.6 mm/s of shift, and a p electron −0.4.", "The remaining notes are on the crystal's structure and ground state.", "The magnetic order is undecided, since the lowest states are too close to rank with confidence. DFT often gives a metal weak moments that the real one lacks, so this one's may not be real."]}, "run_times": {"this_property": ["r²SCAN single point with electric field gradients, 2 runs (12 atoms, spin-polarised): 44 s (9×9×9 k-mesh) and 51 s (7×7×7 k-mesh) on 16 vCPUs.", "r²SCAN single point (12 atoms, 7×7×7 k-mesh, spin-polarised): 23 s on 16 vCPUs (AMD EPYC).", "Together these used 31 vCPU-minutes."]}}